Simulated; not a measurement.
{"formula": "Ca4Ga2Al", "space_group": "R-3m", "property": "optical response and colour of a metal", "method": {"name": "r²SCAN", "program": "dft", "known_error": "In our tests on 21 metals, its reflectance near 633 nm missed the measured one by 4 percentage points in the median, but by 19 to 28 in copper, TiN and AuAl₂, and in an earlier test by 38 in VN."}, "notes": ["The spectrum is that of independent particles, without local fields or spin–orbit coupling. The free electrons' damping isn't calculated, but taken as 0.1 eV. The transitions between bands are smeared by 0.1 eV, and their lifetimes, which would smooth peaks and dips, are left out.", "A reflectance is a flat surface's at normal incidence, and the colour is that of its mirror reflection in daylight. They and ε are means over polarisations. The film is free-standing and has that mean ε, and the sunlight is AM1.5G. The sphere is far smaller than the wavelength, and a value for a range is a mean over photon energy. The dip is the lowest clear local minimum from 390 to 750 nm, and its place is only rough.", "The lowest plasmon is taken as the first energy at which ε₁ rises through zero with an ε₂ under 2, or under 5 if that zero is sharp. The strongest peak of energy loss can lie far higher. Over 8 eV ε₁ often grazes zero, so the plasmon can be many eV wide, and another zero could have counted. Its energy hasn't been tested against measurement."], "structure": {"cell": {"a": 5.156, "c": 25.335}, "sites": [["Ca", "6c", 0, 0, 0.1264], ["Ca", "6c", 0, 0, 0.3775], ["Ga", "6c", 0, 0, 0.2538], ["Al", "3a", 0, 0, 0]], "relaxed_in": "r²SCAN", "starting_structure": "a calculated one from the Alexandria database"}, "values": {"unscreened_plasma_energy_of_free_electrons_eV": 3.06, "least_unscreened_plasma_energy_over_polarisations_eV": 2.66, "polarisation_of_plasmon_and_onset": "across c", "lowest_plasmon_eV": 11.11, "interband_onset_eV": null, "reflectance_percent": {"450 nm": 59, "550 nm": 60, "633 nm": 57, "650 nm": 57}, "permittivity_at_633_nm": {"ε1": -4.1, "ε2": 18}, "dip_in_reflectance": {"wavelength_nm": 650, "reflectance_percent": 57}, "interband_ε2": {"0.5 eV": 45, "0.75 eV": 35, "1 eV": 23, "1.25 eV": 30, "1.5 eV": 25, "2 eV": 18, "3 eV": 6.9, "5 eV": 3.9}, "plasmonic_quality_−ε1/ε2_at_633_nm": 0.23, "colour_CIELAB": {"L*": 81, "a*": -2, "b*": 1, "C*": 3}, "sunlight_absorbed_by_an_opaque_piece_percent": 41, "daylight_through_a_10_nm_film_percent": 28, "width_of_hyperbolic_range_eV": 0.0, "absorption_of_a_small_sphere_in_water_um2_per_um3": {"400 to 700 nm": 24, "700 to 1350 nm": 5.7}, "mean_interband_ε2_from_800_to_2500_nm": 31}, "ground_state": {"method": "r²SCAN", "program": "dft", "energy_above_hull_meV_per_atom": 88, "magnetic_order": "none"}, "notes_on_the_results": {"notes": ["The free electrons' plasma energy is 3.06 eV (3.2 across c and 2.7 along c). The plasmon is given for light polarised across c, where the crystal conducts best. That polarisation's ε₁ first rises through zero at 1.03 eV, but with an ε₂ of 24 that is too damped to count as a plasmon. The lowest zero that is sharp, or has little loss, is the plasmon at 11.11 eV.", "Up to 8 eV, the mean ε₂ of the transitions between bands has a local peak of 34 at 1.4 eV. For light polarised across c, the ε₂ of the transitions between bands is already over 1 at 0.3 eV, the lowest energy that is looked at, so no onset is given. A clear window, in which it stays under 1 just above the plasmon, is looked for only where the plasmon lies under 5 eV.", "The absorption of a small sphere of it in water has no strong, clear peak between 0.5 and 5 eV, but rises to 122 μm² per μm³ by 5 eV. The sphere's plasmon needs ε₁ near −3.5 and a small ε₂."]}, "run_times": {"this_property": ["r²SCAN single point with independent-particle optics (7 atoms, 338 k-points, 169-point k-mesh for the optics, 110 bands, k·p interpolation between the k-points): 2.2 min on 4 vCPUs (Intel Xeon)."]}}